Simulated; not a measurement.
{"material": "amorphous Ti₅₉Pb₄₁ oxide", "family": "optical oxide films and glasses", "design": {"base": "Ti", "second": "Pb", "second_percent": 41, "third": null, "third_percent": 0, "fourth": null, "fourth_percent": 0}, "nominal_atomic_percent": {"O": 61.39, "Pb": 15.83, "Ti": 22.78}, "method": "One cell of this glass, which learned potentials quenched from the melt and DFT then relaxed. One cell's values scatter about the glass's. Springs kept the hot anions from pairing. So fast a quench leaves more disorder than a real glass has, and the composition may really crystallise or unmix. VASP then calculated the cells in r²SCAN+rVV10 at one k-point, without spin. A cell counts as relaxed if no force is over 0.15 eV/Å. A learned potential proposes how the ions follow a strain or a field, and directions in which it slides are pinned. That can leave one cell's modulus a fifth too high. The moduli are Voigt's averages, an upper bound. Neighbours are counted within 1.32 times the cation's usual distance to its three nearest anions, and their means are over the cations. The mean bond length averages each kind of bond's median. The formation energy is from the elements' crystals and molecules, whose runs had their own cutoff and k-meshes, with no correction. The electrons' responses are plain r²SCAN's. The spectrum is of independent electrons on a finer mesh, with the empty bands raised by HSE06's shift. Tauc's line is fitted where α is 30,000 to 200,000 per cm, and no gap is given where it ends well below the cells' lowest transitions. The index is at 633 nm, from ε∞ in a finite field, with that spectrum's dispersion.", "check_against_measurements": {"summary": "Against measurements on dense films and bulk glasses of oxides and oxynitrides, this method's mean error, and its root-mean-square error in a change, were: density 1% low and 5% (45 cases); Young's modulus 18% low and 21% (29 cases); index 1% high and 3% (34 cases); dielectric constant κ 3% low and 37% (76 cases); Tauc gap 13% low and 23% (31 cases, and 1 with no value). Over amorphous materials of all sorts, they were 1% high and 2% for 50 bond lengths, and 1% high and 13% for 53 coordination numbers. No formation energy or thermal conductivity was compared.", "properties": {"density": {"bar": "met", "least_change_taken_as_resolved": "12%"}, "Young's modulus": {"bar": "missed, with an error in a change of 21% (23% among films), against a bar of 11% and 64% for predicting no change", "least_change_taken_as_resolved": "26%"}, "refractive index": {"bar": "missed, with an error in a change of 4.1% among films, against a bar of 3.5% and 19% for predicting no change", "least_change_taken_as_resolved": "7%"}, "dielectric constant κ": {"bar": "missed, with an error in a change of 37% (45% among films), against a bar of 15% and 90% for predicting no change", "least_change_taken_as_resolved": "57%"}, "Tauc gap": {"bar": "missed, with an error in a change of 23%, against a bar of 9% and 39% for predicting no change", "least_change_taken_as_resolved": "26%"}, "mean bond length": {"bar": "missed, with an error in a change of 2.7% among films, against a bar of 2% and 22% for predicting no change", "least_change_taken_as_resolved": "4%"}, "mean coordination number": {"bar": "missed, with an error in a change of 13% (15% among films), against a bar of 10% and 69% for predicting no change", "least_change_taken_as_resolved": "17%"}}}, "atoms_in_the_cell": {"O": 62, "Pb": 16, "Ti": 23}, "density_g_per_cm3": 5.844, "youngs_modulus_gpa": 53.015, "mean_coordination": 5.154, "mean_bond_length_angstrom": 2.126, "formation_energy_ev_per_atom": -2.66, "bulk_modulus_gpa": 42.295, "shear_modulus_gpa": 20.531, "failures": [], "structure_from_the_learned_potential": {"cubic_cell_side_angstrom": 11.604, "positions_angstrom": {"O": [[9.195, 0.348, 4.111], [6.441, 9.037, 0.627], [5.748, 7.404, 8.944], [11.15, 10.339, 2.735], [10.781, 5.196, 3.768], [2.471, 1.142, 10.886], [9.839, 7.108, 0.776], [2.625, 10.076, 0.473], [5.592, 4.639, 6.938], [6.473, 9.801, 4.277], [6.905, 1.557, 0.019], [0.588, 6.191, 10.71], [10.517, 7.636, 3.456], [1.689, 10.263, 6.198], [2.091, 3.947, 10.986], [5.329, 1.686, 2.395], [8.85, 3.914, 5.587], [3.973, 5.472, 9.77], [6.513, 7.735, 6.147], [0.624, 6.289, 5.803], [4.218, 9.256, 5.419], [9.519, 5.013, 10.383], [1.448, 5.587, 2.874], [3.592, 8.454, 2.221], [4.3, 3.817, 4.004], [6.168, 4.428, 2.003], [4.233, 0.323, 8.702], [4.186, 9.386, 10.1], [6.485, 2.305, 5.199], [7.52, 11.279, 1.954], [10.172, 9.352, 9.469], [10.774, 2.63, 3.673], [9.27, 0.556, 9.642], [6.371, 7.605, 3.029], [9.642, 9.84, 0.631], [0.657, 8.338, 1.381], [2.15, 10.818, 3.296], [2.407, 7.321, 9.281], [1.251, 4.544, 8.414], [7.998, 2.828, 3.072], [10.946, 11.313, 7.625], [3.064, 4.828, 6.306], [2.78, 1.48, 5.223], [9.827, 0.942, 1.297], [8.712, 9.248, 2.874], [9.539, 1.602, 6.234], [4.372, 7.445, 0.088], [10.69, 9.748, 5.293], [1.783, 10.598, 9.13], [0.758, 3.326, 5.692], [1.36, 8.422, 4.134], [1.655, 1.492, 7.871], [7.577, 3.136, 7.927], [11.013, 4.208, 1.095], [7.532, 10.124, 9.269], [5.105, 10.485, 2.114], [0.21, 0.433, 5.041], [4.903, 11.404, 11.405], [6.527, 4.862, 4.621], [1.537, 2.688, 2.832], [4.254, 6.663, 4.553], [8.635, 10.513, 6.779]], "Pb": [[3.706, 2.134, 7.176], [7.782, 5.769, 2.924], [10.825, 11.408, 11.211], [8.197, 8.408, 10.809], [3.097, 2.577, 1.02], [9.754, 3.258, 7.709], [6.833, 0.911, 9.472], [0.872, 2.373, 9.871], [3.88, 6.174, 2.165], [5.926, 9.384, 7.756], [4.314, 11.3, 4.255], [6.157, 5.117, 9.075], [8.923, 8.39, 5.073], [2.501, 8.126, 6.241], [0.862, 8.579, 10.401], [8.618, 2.85, 0.829]], "Ti": [[10.619, 5.629, 11.519], [1.161, 11.339, 7.607], [2.074, 9.396, 2.067], [6.001, 0.455, 1.214], [7.08, 3.648, 6.176], [9.948, 11.451, 5.88], [6.852, 9.465, 2.51], [0.675, 10.225, 4.464], [0.384, 6.628, 3.973], [5.558, 8.169, 4.748], [9.418, 11.174, 2.432], [0.148, 4.095, 2.742], [4.565, 9.363, 0.535], [4.177, 7.469, 9.905], [3.417, 11.283, 10.123], [4.663, 5.049, 5.273], [9.265, 10.607, 8.619], [1.202, 1.939, 4.548], [10.476, 8.543, 1.843], [9.199, 2.373, 4.43], [2.075, 5.38, 9.834], [1.334, 4.773, 6.561], [5.996, 3.215, 3.339]]}}, "structure_relaxed_by_dft": {"cubic_cell_side_angstrom": 11.54, "positions_angstrom": {"O": [[9.124, 0.357, 4.116], [6.369, 8.933, 0.606], [5.757, 7.362, 8.918], [11.073, 10.279, 2.717], [10.723, 5.135, 3.701], [2.537, 1.194, 10.794], [9.752, 7.013, 0.757], [2.59, 10.018, 0.472], [5.591, 4.639, 6.954], [6.459, 9.727, 4.242], [6.81, 1.597, 0.046], [0.54, 6.194, 10.586], [10.437, 7.571, 3.426], [1.674, 10.197, 6.163], [2.044, 3.964, 10.93], [5.289, 1.628, 2.457], [8.808, 3.9, 5.574], [3.94, 5.438, 9.704], [6.477, 7.661, 6.118], [0.58, 6.253, 5.769], [4.221, 9.221, 5.456], [9.445, 4.917, 10.263], [1.464, 5.543, 2.839], [3.553, 8.41, 2.212], [4.269, 3.793, 4.056], [6.123, 4.358, 2.008], [4.254, 0.323, 8.591], [4.117, 9.337, 9.986], [6.359, 2.269, 5.278], [7.47, 11.192, 1.911], [10.135, 9.252, 9.388], [10.767, 2.59, 3.615], [9.258, 0.569, 9.631], [6.318, 7.523, 2.99], [9.572, 9.77, 0.608], [0.623, 8.276, 1.345], [2.12, 10.782, 3.283], [2.379, 7.277, 9.116], [1.195, 4.503, 8.36], [7.94, 2.789, 3.131], [10.886, 11.266, 7.593], [3.057, 4.877, 6.326], [2.785, 1.444, 5.206], [9.756, 0.941, 1.312], [8.658, 9.177, 2.856], [9.532, 1.623, 6.223], [4.249, 7.405, 0.059], [10.609, 9.709, 5.282], [1.769, 10.609, 9.065], [0.816, 3.324, 5.581], [1.339, 8.377, 4.086], [1.65, 1.548, 7.821], [7.55, 3.104, 7.942], [10.995, 4.158, 1.022], [7.51, 10.086, 9.273], [5.068, 10.398, 2.102], [0.213, 0.445, 5.038], [4.883, 11.3, 11.329], [6.506, 4.818, 4.625], [1.585, 2.654, 2.747], [4.226, 6.639, 4.518], [8.547, 10.473, 6.782]], "Pb": [[3.737, 2.17, 7.136], [7.782, 5.71, 2.924], [10.814, 11.382, 11.205], [8.114, 8.322, 10.702], [3.17, 2.646, 0.952], [9.735, 3.282, 7.74], [6.851, 0.957, 9.415], [0.84, 2.365, 9.831], [3.91, 6.122, 2.142], [5.897, 9.374, 7.716], [4.328, 11.265, 4.252], [6.148, 5.072, 9.11], [8.875, 8.323, 5.078], [2.485, 8.055, 6.23], [0.865, 8.586, 10.318], [8.543, 2.848, 0.856]], "Ti": [[10.545, 5.569, 11.399], [1.161, 11.337, 7.532], [2.023, 9.331, 2.076], [5.946, 0.442, 1.22], [7.042, 3.614, 6.187], [9.863, 11.391, 5.875], [6.799, 9.362, 2.455], [0.676, 10.19, 4.452], [0.369, 6.573, 3.928], [5.528, 8.13, 4.734], [9.347, 11.098, 2.444], [0.195, 4.056, 2.671], [4.48, 9.306, 0.522], [4.138, 7.432, 9.801], [3.418, 11.247, 10.021], [4.656, 5.054, 5.289], [9.233, 10.546, 8.603], [1.234, 1.909, 4.467], [10.376, 8.468, 1.796], [9.209, 2.377, 4.432], [2.047, 5.375, 9.748], [1.319, 4.752, 6.518], [5.949, 3.18, 3.371]]}}, "run_times": ["melt and quench on the learned potential PET-MAD-S 1.6 (with VASP's single points, to correct its pressure), 6 runs (101 atoms): 4,899 to 6,882 s each on 4 vCPUs (AMD EPYC, Intel Xeon).", "r²SCAN+rVV10 relaxation in VASP, 6 runs (101 atoms): 851 to 2,840 s each on 16 vCPUs (AMD EPYC, Intel Xeon).", "r²SCAN response to a field in VASP, 4 runs (101 atoms): 1,049 to 4,000 s each on 16 vCPUs (AMD EPYC, Intel Xeon).", "r²SCAN response to a field in VASP (again, by damped steps, as the Born charges had missed their sum rule), 4 runs (101 atoms): 1,712 to 4,540 s each on 16 vCPUs (AMD EPYC, Intel Xeon).", "r²SCAN+rVV10 force constants in VASP, 4 runs (101 atoms): 1,287 to 1,942 s each on 16 vCPUs (AMD EPYC, Intel Xeon).", "r²SCAN+rVV10 elastic constants in VASP, 6 runs (101 atoms): 1,068 to 3,115 s each on 16 vCPUs (AMD EPYC, Intel Xeon).", "HSE06 levels in VASP, 4 runs (101 atoms): 304 to 446 s each on 16 vCPUs (AMD EPYC, Intel Xeon).", "r²SCAN optical spectrum in VASP, 4 runs (101 atoms): 732 to 1,098 s each on 16 vCPUs (AMD EPYC, Intel Xeon)."]}